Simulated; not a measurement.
{"formula": "Ca2MnO3(PO4)", "space_group": "Cm", "property": "band gap and magnetic moments under pressure", "method": {"name": "r²SCAN+U (U = 1.7 eV on Mn), from cells of slightly less and more volume with the shape and atoms relaxed, at 0 K", "program": "dft", "known_error": "In our tests of r²SCAN on nine mostly stiff crystals without moments, the gap's dE/d ln V was on average 1.0 eV from the measured one and its dE/dP 7 meV per GPa, though a soft crystal's error per GPa can be many times that, and those tests say nothing of a magnet's slopes."}, "notes": ["The remaining notes are on the crystal's structure and ground state.", "In our tests on oxides, the gap in r²SCAN with a U missed measured ones by 0.5 eV on average, and was about as often too wide as too narrow.", "r²SCAN+U can choose the wrong magnetic order, or give one to a crystal that really has none."], "values": {"gap_slope_with_pressure_meV_per_GPa": 34.8, "gap_slope_with_log_volume_eV": -2.48, "least_direct_gap_slope_with_log_volume_eV": -2.44, "log_moment_slope_with_log_volume": -0.16, "hydrostatic_bulk_modulus_GPa": 71.2}, "structure": {"cell": {"a": 6.995, "b": 9.161, "c": 4.756, "beta": 100.64}, "sites": [["Ca", "4b", 0, 0.1949, 0], ["Mn", "2a", 0.287, 0, 0.5837], ["P", "2a", 0.7269, 0, 0.4155], ["O", "2a", 0.1526, 0, 0.2586], ["O", "2a", 0.534, 0, 0.5433], ["O", "2a", 0.8879, 0, 0.6814], ["O", "4b", 0.2318, 0.3622, 0.2339], ["O", "4b", 0.2647, 0.1526, 0.7644]], "relaxed_in": "r²SCAN+U (U = 1.7 eV on Mn)", "starting_structure": "a calculated one from the Open Quantum Materials Database"}, "ground_state": {"method": "r²SCAN+U", "program": "dft", "energy_above_hull_meV_per_atom": 141, "band_gap_eV": 1.97, "magnetic_order": "antiferromagnetic"}, "notes_on_the_results": {"notes": ["With 2% less and more volume (steps of 0.02 in ln V), and the shape and atoms relaxed, in the same magnetic order, the pressure changes by +1.40 and −1.44 GPa, which is a bulk modulus of 71.2 GPa. Each 1% of volume changes a by 0.42%, b by 0.42% and c by 0.23%, and the angles too.", "The r²SCAN+U gap changes by +51 meV when squeezed and by −48 meV when stretched, so dE/d ln V is −2.48 eV and dE/dP is 34.8 meV per GPa.", "The least direct gap changes by +51 meV when squeezed and by −47 meV when stretched, so its dE/d ln V is −2.44 eV and its dE/dP is 34.2 meV per GPa.", "The integral of the spin density's size, which is 0.21 μB per atom, changes by +0.37% when squeezed and by −0.27% when stretched, so d ln m/d ln V is −0.16."]}, "run_times": {"this_property": ["r²SCAN+U relaxation in a fixed cell, 9 runs (22 atoms, 147 k-points, spin-polarised): from 47 s (4 steps) to 78 s (5 steps) on 16 vCPUs (AMD EPYC), summing to 9.2 min.", "r²SCAN+U single point with band energies, 3 runs (22 atoms, 147 k-points, spin-polarised): from 25 s (bands at 60 k-points) to 47 s (bands at 48 k-points) on 16 vCPUs (AMD EPYC), summing to 2.0 min.", "Together these used 3.0 vCPU-hours."]}}